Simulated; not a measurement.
{"formula": "WMoSe2S2", "space_group": "P-6m2", "property": "electric field gradients and quadrupole couplings", "method": {"name": "r²SCAN+rVV10", "program": "dft", "known_error": "In our tests on 74 crystals, 83 quadrupole couplings of various elements lay typically 10% from the measured ones, and within 25% four times in five, though small ones can be far off."}, "notes": ["The gradients are for atoms at rest. Vzz is the tensor's principal value of largest size. A coupling is the size of eQVzz/h, for the isotope's tabulated quadrupole moment Q (Stone, IAEA, INDC(NDS)-0833, 2021).", "Spin–orbit coupling is left out, which can move the gradients at and beside W. In our tests it moved some heavy elements' by next to nothing, and Bi's in Bi₂Se₃ by over half.", "We haven't compared a gradient at W with measurement, so the known error doesn't cover it."], "caution": "The crystal's structure or ground state is in some doubt; see the notes after the results.", "structure": {"cell": {"a": 3.232, "c": 12.814}, "sites": [["W", "1a", 0, 0, 0], ["Mo", "1d", "1/3", "2/3", 0.5], ["Se", "2g", 0, 0, 0.3687], ["S", "2h", "1/3", "2/3", 0.1204]], "relaxed_in": "r²SCAN+rVV10", "starting_structure": "a calculated one from the Alexandria database"}, "values": {"sites": {"W": {"Vzz_1e21_V_per_m2": -18.9, "asymmetry": 0.0}, "Mo": {"Vzz_1e21_V_per_m2": -5.92, "asymmetry": 0.0, "isotope": "95Mo", "quadrupole_coupling_size_MHz": 3.15, "highest_NQR_line_MHz": 0.945}, "Se": {"Vzz_1e21_V_per_m2": -10.0, "asymmetry": 0.0}, "S": {"Vzz_1e21_V_per_m2": -5.22, "asymmetry": 0.0, "Vzz_axis": "along c", "isotope": "33S", "quadrupole_coupling_size_MHz": 8.76, "highest_NQR_line_MHz": 4.38}}}, "ground_state": {"method": "r²SCAN+rVV10", "program": "dft", "energy_above_hull_meV_per_atom": 13, "magnetic_order": "none"}, "notes_on_the_results": {"notes": ["By Löwdin's projections, S's p orbital along the axis of Vzz holds 1.56 electrons, and the two across it 1.40 each on average. These counts move charge from anions to cations, so they compare only between sites with like neighbours, and to about 0.03 electron. In our tests an imbalance of under 0.2 electron followed the gradient poorly.", "The remaining notes are on the crystal's structure and ground state.", "At its size, the gap in r²SCAN+rVV10 is typically 20 to 40% too narrow, by our tests, and can be under half the real one."]}, "run_times": {"this_property": ["r²SCAN+rVV10 single point with electric field gradients (6 atoms, 432 k-points): 11 s on 4 vCPUs (Intel Xeon).", "r²SCAN+rVV10 single point (6 atoms, 432 k-points): 15 s on 4 vCPUs (Intel Xeon).", "Together these used 1.7 vCPU-minutes."]}}